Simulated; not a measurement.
{"formula": "Y2WO6", "space_group": "P2_12_12_1", "property": "piezoelectric response", "method": {"name": "r²SCAN, from the Berry phases and stresses of strained cells, the Born charges and the vibrations at Γ, at 0 K", "program": "dft", "known_error": "In our tests of r²SCAN on three crystals like wurtzite, d₃₃ was 2 to 20% from the measured one, and a soft crystal's coefficients, or those whose electrons' and atoms' parts largely cancel, can be much further off."}, "notes": ["The coefficients are the independent ones of one domain, in Voigt's notation, with x along a and y in the plane of a and b. e is for a held strain, and d for a free crystal.", "The values leave out spin–orbit coupling.", "The remaining notes are on the crystal's structure and ground state.", "A real form can lie above another if it is made at high pressure or temperature. DFT can also misrank two forms, as r²SCAN puts rutile above anatase, and hcp Co above bcc.", "In a wide-gap oxide of Ti, V, Nb, Ta, Mo or W, the gap in r²SCAN is typically 0 to 15% below the measured edge of absorption, by our tests."], "values": {"largest_longitudinal_e_C_per_m2": 0.29, "largest_longitudinal_d_pC_per_N": 2.3, "largest_shear_d_pC_per_N": 10.7, "size_of_hydrostatic_d_pC_per_N": 0.0, "largest_longitudinal_g_mV_m_per_N": 14.3, "largest_thickness_coupling_k2_percent": 0.2, "largest_shear_thickness_coupling_k2_percent": 1.7, "largest_clamped_film_e31f_C_per_m2": 0.69, "largest_harvesting_figure_GPa": 3.0, "e_C_per_m2": {"e14": 0.18, "e25": 0.68, "e36": -0.1}, "d_pC_per_N": {"d14": 2.8, "d25": 10.7, "d36": -1.5}, "elastic_constants_GPa": {"C11": 249, "C12": 105, "C13": 109, "C22": 242, "C23": 95.7, "C33": 226, "C44": 64.1, "C55": 63.7, "C66": 71.0}}, "structure": {"cell": {"a": 5.22, "b": 9.049, "c": 9.905}, "sites": [["Y", "4a", 0.0196, 0.103, 0.4656], ["Y", "4a", 0.0369, 0.2195, 0.8719], ["W", "4a", 0.0392, 0.495, 0.3471], ["O", "4a", 0.0827, 0.8439, 0.0307], ["O", "4a", 0.1749, 0.9528, 0.2965], ["O", "4a", 0.1831, 0.6374, 0.8194], ["O", "4a", 0.1932, 0.6392, 0.2365], ["O", "4a", 0.2307, 0.1129, 0.0679], ["O", "4a", 0.2525, 0.4102, 0.9936]], "relaxed_in": "r²SCAN", "starting_structure": "a measured one from the Crystallography Open Database"}, "ground_state": {"method": "r²SCAN", "program": "dft", "energy_above_hull_meV_per_atom": 16, "magnetic_order": "none"}, "notes_on_the_results": {"notes": ["The longitudinal e is largest in size along (x, y, z) = (0.58, 0.58, 0.58), at +0.29 C/m². Of that, +0.04 comes from the electrons with the atoms held, and +0.25 from the atoms' shifts.", "A plate's most nearly longitudinal thickness vibration has a coupling k² of up to 0.2%, with the plate's normal along (x, y, z) = (0.56, 0.56, 0.60). Along it, the static permittivity with the cell held is 18.0, and the stiffness against stretching is 236 GPa. A shear thickness vibration's k² is up to 1.7%, with the normal along (x, y, z) = (0.71, 0.71, 0.00). Its motion is along (x, y, z) = (0.00, 0.00, 1.00), with an e of 0.43 C/m² in size and a stiffness at zero field of 63.9 GPa. The static permittivity along that normal is 18.7.", "In a film that its substrate holds in the plane, the transverse coefficient e₃₁,f, which is the charge on its faces for a stretch in the plane, is up to 0.69 C/m² in size, with the film's normal along (x, y, z) = (0.23, 0.93, 0.29). With that normal, e₃₁,f is −0.69 C/m² for a stretch along (x, y, z) = (−0.70, −0.04, 0.71), against +0.50 for one across that. Of the −0.69, −0.16 comes from the electrons with the atoms held, and −0.53 from the atoms' shifts. The harvesting figure e₃₁,f²/ε is up to 3.0 GPa, with the normal along (x, y, z) = (0.21, 0.94, 0.27), where the film's relative permittivity is 17.9.", "In size, the largest longitudinal d is 2.3 pC/N, along (x, y, z) = (0.58, 0.58, 0.58). The largest voltage coefficient g of a plate with electrodes on its faces, which is d over the free crystal's permittivity, both along its normal, is 14.3 mV m/N, along (x, y, z) = (0.57, 0.57, 0.59). The largest shear coefficient of any cut is 10.7 pC/N in size, with the field along b, and the shear in the plane normal to the field. The crystal isn't polar, so an equal pressure on all sides gives no polarisation.", "The remaining notes are on the crystal's structure and ground state.", "The crystal lies 16 meV per atom above another structure of this formula, one from the Materials Project in space group P2/c."]}, "run_times": {"this_property": ["r²SCAN DFPT Γ-point phonons, permittivity and Born charges with their ground state (36 atoms, 24 k-points, further k-points of its own for the field's response): 2.8 min on 16 vCPUs (AMD EPYC).", "r²SCAN single point with Berry-phase polarisation (36 atoms, 45 k-points): 3.1 min on 4 vCPUs (AMD EPYC).", "r²SCAN single point with Berry-phase polarisation, 6 runs (36 atoms, 45 k-points): 67 to 99 s each on 16 vCPUs (AMD EPYC), summing to 8.1 min.", "Together these used 3.1 vCPU-hours."]}}